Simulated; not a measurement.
{"formula": "In8GaBi2", "space_group": "Immm", "property": "Bader charges", "method": {"name": "r²SCAN, with Bader's analysis of the density", "program": "our DFT code", "known_error": "In our tests on over 100 crystals, our DFT code's and VASP's mean charges of an element differed by 0.01 e in the median, and by about 0.3 e at most, in perchlorates, where our DFT code's match a calculation with all the electrons."}, "notes": ["Sites are numbered by element in the order of the structure's list, and are given only where an element's atoms differ by 0.05 e or more.", "A Bader charge is not an oxidation state: in a salt it's usually smaller, and in an alloy it also counts how the atoms share the space.", "Our own script averages the atoms' charges, and gives any maximum of the density on a bond between two like atoms of a non-metal or metalloid to those atoms.", "Electrons between the atoms, as in an electride, count as an atom's unless the density has a maximum there.", "The values leave out spin–orbit coupling."], "structure": {"cell": {"a": 4.404, "b": 8.238, "c": 16.773}, "sites": [["In", "4g", 0, 0.3151, 0], ["In", "4i", 0, 0, 0.1193], ["In", "8l", 0, 0.2007, 0.3644], ["Ga", "2b", 0, 0.5, 0.5], ["Bi", "4j", 0.5, 0, 0.2584]], "relaxed_in": "r²SCAN", "starting_structure": "a calculated one from the Alexandria database"}, "values": {"mean_charges_e": {"In": 0.1, "Ga": -0.14, "Bi": -0.34}, "charges_of_unlike_sites_e": {"In1": 0.04, "In2": 0.1, "In3": 0.14}, "mean_basin_volumes_Å3": {"In": 26.7, "Ga": 21.8, "Bi": 34.5}}, "ground_state": {"method": "r²SCAN", "program": "our DFT code", "energy_above_hull_meV_per_atom": 74, "magnetic_order": "none"}, "run_times": {"this_property": ["Our DFT code, r²SCAN single point with Bader charges (11 atoms, 288 k-points): 26 s on 4 vCPUs (AMD EPYC)."]}}